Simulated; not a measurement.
{"formula": "Ti2O3", "space_group": "R-3c", "property": "relaxed structure and ground state", "method": {"name": "PBE", "program": "dft", "in_general": "The crystal is relaxed with density functional theory in a plane-wave PAW code, using PBE, a GGA functional, with spin. DFT starts from a learned potential's guess (PET-MAD or PET-OMat) where that lies near the starting structure, and from the starting structure too where the guess goes far. A few collinear magnetic orders are tried wherever a moment survives, and the relaxation keeps the starting symmetry unless such an order lowers it. All this is at 0 K, for perfectly ordered crystals, without zero-point energy, spin–orbit coupling, a Hubbard U or long-range dispersion forces."}, "structure": {"cell": {"a": 5.103, "c": 13.992}, "sites": [["Ti", "12c", 0, 0, 0.1548], ["O", "18e", 0.3123, 0, 0.25]], "relaxed_in": "PBE", "starting_structure": "a measured one from the Crystallography Open Database", "before_relaxation": {"space_group": "R-3c", "cell": {"a": 5.149, "c": 13.642}, "sites": [["Ti", "12c", 0, 0, 0.155], ["O", "18e", 0.317, 0, 0.25]]}}, "values": {"volume_Å3_per_atom": 10.52, "density_g_per_cm3": 4.54, "formation_energy_eV_per_atom": -2.885, "band_gap_eV": 0.0, "magnetic_order": "none"}, "measured": ["Measured at an unlisted temperature: a = 5.149 Å and c = 13.642 Å (Zeitschrift für Kristallographie 117, 235, 1962; COD 9008082). The relaxed volume is 0.7% larger. In the measured cell, the relaxed fractional coordinates put every atom within 0.03 Å of its measured place."], "notes_on_the_results": {"notes": ["Relaxed Ti₂O₃: space group R-3c, 10 atoms in the primitive cell, 10.52 Å³ per atom, 4.54 g/cm³", "Neighbours: Ti has 6 O (3 at 2.02 and 3 at 2.08 Å) [TiO₆ octahedron, angles 83 to 98°]. O has 4 Ti (2 at 2.02 and 2 at 2.08 Å). The shortest Ti–Ti distance is 2.66 Å.", "Formation energy: −2.885 eV per atom, from hcp Ti (space group P6_3/mmc) and O₂ molecules.", "Magnetism: no moments. No lower state came from starting with parallel or opposed spins.", "Band gap (PBE): none, so it is a metal. The density of states at the Fermi level, averaged over about 0.1 eV, is 0.41 per eV per atom."]}, "run_times": {"this_calculation": ["PBE single point, 10 runs: from 4 s (10 atoms, 6×6×6 k-mesh, light settings) to 46 s (20 atoms, 108 k-points, spin-polarised, light settings) on 4 vCPUs (AMD EPYC), summing to 3.2 min.", "PBE relaxation (10 atoms, 432 k-points, 6 steps): 38 s on 4 vCPUs (AMD EPYC).", "PBE single point with band energies (10 atoms, 432 k-points, bands at 247 k-points): 18 s on 4 vCPUs (AMD EPYC).", "Together these used 17 vCPU-minutes."]}}